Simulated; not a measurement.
{"formula": "Zn2TiO4", "space_group": "C2/m", "property": "elastic stiffness", "method": {"name": "r²SCAN, from the stresses under strains of about 1% with the atoms relaxed, at 0 K", "program": "dft", "known_error": "In our tests of r²SCAN on semiconductors and insulators without moments, the bulk modulus was typically 6% from the measured one (167 crystals), and the shear modulus 4%, mostly too high (57)."}, "notes": ["The constants are the independent ones, in Voigt's notation, with x along a and y in the plane of a and b.", "The first three moduli are a polycrystal's, as Hill's means of Reuss's and Voigt's bounds, and they give the sound speeds and the Debye temperature. The hydrostatic bulk modulus is a single crystal's, in the limit of zero pressure. The minimum conductivity is Cahill's estimate of what vibrations alone would carry in the same solid fully disordered, at high temperature, and isn't the crystal's.", "An elastically stable crystal can still have unstable vibrations.", "The remaining notes are on the crystal's structure and ground state.", "The gap in r²SCAN is typically 20 to 30% too narrow, by our tests."], "caution": "Some of these results are doubtful; see the notes after them.", "structure": {"cell": {"a": 10.548, "b": 3.067, "c": 5.178, "beta": 109.96}, "sites": [["Zn", "4i", 0.3303, 0, 0.3796], ["Ti", "2a", 0, 0, 0], ["O", "4i", 0.1348, 0, 0.3698], ["O", "4i", 0.4053, 0, 0.0986]], "relaxed_in": "r²SCAN", "starting_structure": "a calculated one from the Alexandria database"}, "values": {"bulk_modulus_GPa": 80.6, "shear_modulus_GPa": 51.9, "young_modulus_GPa": 128, "poisson_ratio": 0.23, "elastically_stable": true, "elastic_constants_GPa": {"C11": 132, "C12": 42.0, "C13": 92.2, "C22": 289, "C23": 100, "C33": 209, "C44": 73.2, "C55": 78.6, "C66": 37.9, "C15": -79.2, "C25": -42.9, "C35": -79.3, "C46": 10.5}, "density_g_per_cm3": 5.12, "hydrostatic_bulk_modulus_GPa": 39.0, "bulk_modulus_bounds_GPa": [39.0, 122], "shear_modulus_bounds_GPa": [39.4, 64.3], "universal_anisotropy_index": 5.3, "bulk_over_shear_modulus": 1.55, "young_moduli_along_x_y_z_GPa": [51.0, 239, 114], "linear_compressibilities_along_x_y_z_per_TPa": [18.0, 2.82, 4.78], "longitudinal_sound_speed_km_per_s": 5.41, "transverse_sound_speed_km_per_s": 3.18, "mean_sound_speed_km_per_s": 3.53, "debye_temperature_K": 469, "minimum_lattice_thermal_conductivity_W_per_m_K": 1.3}, "measured": ["Measured on Zn2TiO4 (alloy, Fd-3m): bulk modulus 162 GPa (synchrotron XRD in a diamond-anvil cell).", "Measured on Zn2TiO4 (spinel, Fd-3m): density 5.12 g/cm³."], "ground_state": {"method": "r²SCAN", "program": "dft", "energy_above_hull_meV_per_atom": 72, "magnetic_order": "none"}, "notes_on_the_results": {"notes": ["The crystal is so anisotropic that its polycrystal's moduli are only a rough guide.", "The remaining notes are on the crystal's structure and ground state.", "Another structure of this formula, a measured one (COD 1544334) in space group P4_322, lies 60 meV per atom below the crystal."]}, "run_times": {"this_property": ["r²SCAN relaxation in a fixed cell for the elastic constants, 5 runs (7 atoms, 240 k-points): from 8 s (2 steps) to 15 s (5 steps) on 4 vCPUs (Intel Xeon), summing to 66 s.", "r²SCAN relaxation in a fixed cell for the elastic constants, 4 runs (7 atoms, 240 k-points): from 5 s (4 steps) to 10 s (5 steps) on 16 vCPUs, summing to 29 s.", "Together these used 12 vCPU-minutes."]}}